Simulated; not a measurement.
{"formula": "RbBrO4", "space_group": "Pnma", "property": "electronic permittivity and Born charges", "method": {"name": "HSE06 perturbation theory, with the ions held, on the structure from r²SCAN", "program": "dft", "known_error": "In our tests of HSE06 on 19 crystals without moments, the electronic permittivity was typically 2% from the measured one, and at worst 35% too low."}, "notes": ["The indices and the reflectance, at normal incidence, hold well below the gap and above the vibrations, and the polarisability is by Clausius and Mossotti's relation. A single permittivity is a mean over directions, and the single index and the reflectance follow from the mean electronic permittivity. The principal indices are listed lowest first, and the birefringence is their spread.", "Tensors have x along a and y in the plane of a and b, and a Born tensor is that of the atom at its site's listed position, with a row for each direction of the field. An element's sites are numbered in the structure's order.", "The structure's stability wasn't tested in HSE06.", "The remaining notes are on the crystal's structure and ground state.", "The gap in r²SCAN is typically 20 to 30% too narrow, by our tests."], "structure": {"cell": {"a": 9.371, "b": 6.01, "c": 7.705}, "sites": [["Rb", "4c", 0.1782, 0.25, 0.1606], ["Br", "4c", 0.0725, 0.25, 0.6853], ["O", "4c", 0.2061, 0.25, 0.5515], ["O", "4c", 0.4225, 0.25, 0.9187], ["O", "8d", 0.0824, 0.0308, 0.8085]], "relaxed_in": "r²SCAN", "starting_structure": "a calculated one from the Materials Cloud three-dimensional crystals database, as copied in the data set Massive Atomic Diversity"}, "values": {"electronic_permittivity": 2.3, "refractive_index": 1.52, "principal_refractive_indices": [1.515, 1.516, 1.517], "birefringence": 0.002, "reflectance_below_the_gap": 0.042, "electronic_polarisability_Å3_per_formula_unit": 7.82, "electronic_permittivity_tensor": [[2.3, 0, 0], [0, 2.3, 0], [0, 0, 2.29]], "born_charges_e": [{"site": "Rb", "mean": 1.29, "tensor": [[1.31, 0, -0.13], [0, 1.26, 0], [-0.12, 0, 1.28]]}, {"site": "Br", "mean": 2.89, "tensor": [[2.83, 0, 0.15], [0, 2.99, 0], [-0.02, 0, 2.86]]}, {"site": "O1", "mean": -1.02, "tensor": [[-1.13, 0, 0.29], [0, -0.82, 0], [0.35, 0, -1.11]]}, {"site": "O2", "mean": -1.02, "tensor": [[-1.34, 0, 0.36], [0, -0.78, 0], [0.34, 0, -0.94]]}, {"site": "O3", "mean": -1.07, "tensor": [[-0.83, 0.01, -0.06], [0.01, -1.32, 0.34], [0, 0.32, -1.05]]}]}, "ground_state": {"method": "r²SCAN", "program": "dft", "energy_above_hull_meV_per_atom": 253, "magnetic_order": "none"}, "run_times": {"this_property": ["HSE06 single point (24 atoms, 8 k-points): 11 s on 16 vCPUs (Intel Xeon).", "HSE06 DFPT permittivity and Born charges with their ground state (24 atoms, 8 k-points, further k-points of its own for the field's response): 72 s on 16 vCPUs (Intel Xeon).", "Together these used 22 vCPU-minutes."]}}